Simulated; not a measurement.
{"formula": "TiCoPdGa", "space_group": "F-43m", "property": "magnetic ground state among collinear orders", "method": {"name": "r²SCAN", "program": "dft", "known_error": "On metals of V to Ni other than oxides and halides in our tests, it told rightly whether a magnet has a net moment or is an antiferromagnet in 82 of 96, made strong magnets' net moments 14% too large on average, and gave moments to 13 of 22 that have no magnetic order. Its competing phases and elements may have used any of our builds. Put on one zero, their energies agreed within 0.13 meV per atom in nine of ten, but about one magnetic run in fifty ended in another state."}, "notes": ["The moments are spins alone, and a site's is that within a sphere whose radius is about 0.4 of its atom's shortest bond.", "r²SCAN puts the magnetic metals Cr, Fe and Co too low in energy beside many of their compounds, so one that has been made can seem unstable, most of all where that element is among its competing phases.", "Plain r²SCAN's moments in the antiferromagnetic metals that we tested were about right where the measured ones are large, but 1 to 2 μB too high where those are about 2 μB or less. Plain r²SCAN also gives moments, small or large, to many metals that have no magnetic order."], "caution": "Some of these results are doubtful; see the notes after them.", "structure": {"cell": {"a": 6.053}, "sites": [["Ti", "4a", 0, 0, 0], ["Co", "4c", 0.25, 0.25, 0.25], ["Pd", "4d", 0.75, 0.75, 0.75], ["Ga", "4b", 0.5, 0.5, 0.5]], "relaxed_in": "r²SCAN", "starting_structure": "a calculated one from the Alexandria database"}, "values": {"magnetic_order": "antiferromagnetic", "kind_of_order_is_decided_in_this_method": true, "net_moment_μB_per_formula_unit": 0.0, "site_moments_μB": {"Co": [1.67, -1.67]}, "list_of_orders": [{"order": "the ground state's order (spins opposed in 2/3 of the Co–Co pairs at 4.28 Å)", "energy_meV_per_magnetic_atom": -18.5}, {"order": "parallel spins", "energy_meV_per_magnetic_atom": 0}, {"order": "spins opposed in half of the Co–Co pairs at 4.28 Å", "energy_meV_per_magnetic_atom": 1.0}]}, "ground_state": {"method": "r²SCAN", "program": "dft", "energy_above_hull_meV_per_atom": 37}, "notes_on_the_results": {"notes": ["By their coarse meshes of k-points, the list's energies can be several meV off.", "The crystal's relaxation moved far from the starting structure.", "The crystal's relaxation began in space group I-4m2 with 4 atoms in the primitive cell, and ended within 0.03 Å of the higher symmetry of space group F-43m.", "Spins are opposed in 2/3 of the Co–Co pairs at 4.28 Å and in none at 6.04 Å. The spins form alternating (100) layers, 3.0 Å apart. Only some starts reach its moments, and DFT often gives such a metal moments that the real one lacks, so this one's may not be real.", "This is the lowest state found from 15 collinear starts. The list's distances and energies, per Co, are from rougher runs with fewer k-points, on one structure close to the final one. With the two compared states relaxed and with the full k-points, this state lies 22 meV per Co below parallel spins.", "Parallel spins gain 239 meV per Co over the state without moments, to which they first led, when they are relaxed from the opposed order's symmetrised structure and larger moments. The comparison of the orders is with that state.", "In its magnetic order, a distortion strains the crystal by up to 0.3%, which is averaged out in the structure that is given."]}}